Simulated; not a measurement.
{"formula": "IrCu4Zn3", "space_group": "Immm", "property": "optical response and colour of a metal", "method": {"name": "r²SCAN", "program": "dft", "known_error": "In our tests on 21 metals, its reflectance near 633 nm missed the measured one by 4 percentage points in the median, but by 19 to 28 in copper, TiN and AuAl₂, and in an earlier test by 38 in VN."}, "notes": ["The spectrum is that of independent particles, without local fields or spin–orbit coupling. The free electrons' damping isn't calculated, but taken as 0.1 eV. The transitions between bands are smeared by 0.1 eV, and their lifetimes, which would smooth peaks and dips, are left out.", "A reflectance is a flat surface's at normal incidence, and the colour is that of its mirror reflection in daylight. They and ε are means over polarisations. The film is free-standing and has that mean ε, and the sunlight is AM1.5G. The sphere is far smaller than the wavelength, and a value for a range is a mean over photon energy.", "r²SCAN puts the filled d bands of Cu too high, so any transitions from them begin too low, in a true metal by some tenths of an eV.", "The lowest plasmon is taken as the first energy at which ε₁ rises through zero with an ε₂ under 2, or under 5 if that zero is sharp. The strongest peak of energy loss can lie far higher. Over 8 eV ε₁ often grazes zero, so the plasmon can be many eV wide, and another zero could have counted. Its energy hasn't been tested against measurement."], "structure": {"cell": {"a": 3.524, "b": 3.761, "c": 15.101}, "sites": [["Ir", "2a", 0, 0, 0], ["Cu", "4i", 0, 0, 0.2468], ["Cu", "4j", 0.5, 0, 0.3711], ["Zn", "2c", 0.5, 0.5, 0], ["Zn", "4j", 0.5, 0, 0.13]], "relaxed_in": "r²SCAN", "starting_structure": "a calculated one from the Alexandria database"}, "values": {"unscreened_plasma_energy_of_free_electrons_eV": 5.73, "least_unscreened_plasma_energy_over_polarisations_eV": 5.24, "polarisation_of_plasmon_and_onset": "along a", "lowest_plasmon_eV": 14.39, "interband_onset_eV": null, "reflectance_percent": {"450 nm": 57, "550 nm": 61, "633 nm": 61, "650 nm": 61}, "permittivity_at_633_nm": {"ε1": -7.6, "ε2": 18}, "interband_ε2": {"0.5 eV": 82, "0.75 eV": 48, "1 eV": 38, "1.25 eV": 27, "1.5 eV": 20, "2 eV": 18, "3 eV": 9.2, "5 eV": 7.7}, "plasmonic_quality_−ε1/ε2_at_633_nm": 0.41, "colour_CIELAB": {"L*": 82, "a*": -1, "b*": 3, "C*": 3}, "sunlight_absorbed_by_an_opaque_piece_percent": 33, "daylight_through_a_10_nm_film_percent": 26, "width_of_hyperbolic_range_eV": 0.0, "absorption_of_a_small_sphere_in_water_um2_per_um3": {"400 to 700 nm": 20, "700 to 1350 nm": 4.6}, "mean_interband_ε2_from_800_to_2500_nm": 40}, "ground_state": {"method": "r²SCAN", "program": "dft", "energy_above_hull_meV_per_atom": 14, "magnetic_order": "none"}, "notes_on_the_results": {"notes": ["The free electrons' plasma energy is 5.73 eV (6.0 along a, 5.9 along b and 5.2 along c). The plasmon is given for light polarised along a, where the crystal conducts best. That polarisation's ε₁ first rises through zero at 4.03 eV, but with an ε₂ of 8.6 that is too damped to count as a plasmon. The lowest zero that is sharp, or has little loss, is the plasmon at 14.39 eV.", "For light polarised along a, the ε₂ of the transitions between bands is already over 1 at 0.3 eV, the lowest energy that is looked at, so no onset is given. A clear window, in which it stays under 1 just above the plasmon, is looked for only where the plasmon lies under 5 eV.", "At 633 nm, by axis, ε is −7.0 + 19i along a, −4.8 + 15i along b and −11 + 22i along c. Depending on the polarisation, it reflects 61% along a, 56% along b and 66% along c, a contrast of 10 points.", "The absorption of a small sphere of it in water has no strong, clear peak between 0.5 and 5 eV, but rises to 66 μm² per μm³ by 5 eV. The sphere's plasmon needs ε₁ near −3.5 and a small ε₂.", "From 3.76 eV to 4.33 eV, ε₁ is negative for one polarisation and positive for another. But to count as hyperbolic it has to be larger in size than ε₂ in both, and no such range is 0.05 eV wide. Within that stretch it comes nearest at 4.12 eV, where ε is 0.08 + 8.8i along a, 0.69 + 8.8i along b and −1.4 + 9.1i along c."]}, "run_times": {"this_property": ["r²SCAN single point with independent-particle optics (8 atoms, 576 k-points, 105 bands, k·p interpolation between the k-points): 84 s on 4 vCPUs (AMD EPYC)."]}}